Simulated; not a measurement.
{"formula": "La2AgAuSi2", "space_group": "P-6m2", "property": "Mössbauer parameters", "of": {"nucleus": "197Au"}, "method": {"name": "r²SCAN", "program": "dft", "known_error": "Those of linear gold(I) were 11 to 38% too small, and those of square-planar gold(III) up to 1.9 mm/s off, most of all where the measured one is near zero."}, "notes": ["Spin–orbit coupling is left out, which can move the gradients at and beside Au. In our tests it moved some heavy elements' by next to nothing, and Bi's in Bi₂Se₃ by over half.", "The line was fitted to shifts from −1.47 to +2.45 mm/s, so one outside that range may be further off."], "structure": {"cell": {"a": 4.417, "c": 8.357}, "sites": [["La", "2g", 0, 0, 0.2508], ["Ag", "1c", "1/3", "2/3", 0], ["Au", "1f", "2/3", "1/3", 0.5], ["Si", "1d", "1/3", "2/3", 0.5], ["Si", "1e", "2/3", "1/3", 0]], "relaxed_in": "r²SCAN", "starting_structure": "a calculated one from the Open Quantum Materials Database"}, "values": {"sites": {"Au": {"isomer_shift_mm_per_s": null, "quadrupole_splitting_mm_per_s": 5.13, "Vzz_1e21_V_per_m2": 48.4, "asymmetry": 0, "Vzz_axis": "along c"}}}, "ground_state": {"method": "r²SCAN", "program": "dft", "energy_above_hull_meV_per_atom": 4, "magnetic_order": "none"}, "notes_on_the_results": {"notes": ["The parameters are for atoms at rest. Velocities are for the γ ray of 77.3 keV. The splitting has the sign of eQVzz, for the ground level's tabulated quadrupole moment Q of +547 mb (Stone, IAEA, INDC(NDS)-0833, 2021).", "At Au the isomer shift comes out as +4.49 mm/s.", "By Löwdin's projections in the DFT code, Au's d orbitals hold 9.54 electrons, and dxy + dx²−y² − (dxz + dyz)/2 − dz² is −0.07, with z along the axis of Vzz. These counts move charge from anions to cations, so they compare only between sites with like neighbours, and to about 0.03 electron. A positive imbalance makes Vzz more positive, but uneven p orbitals, which aren't counted, often outweigh it.", "The isomer shift is against a source in Pt, from the density at the nucleus by a straight line that is fitted to the measured shifts of 12 sites. It misses those by nearly a fifth of their range, so the shift isn't given as a value.", "The remaining notes are on the crystal's structure and ground state.", "The crystal's relaxation began in space group P3m1 with 6 atoms in the primitive cell, and ended within 0.03 Å of the higher symmetry of space group P-6m2."]}, "run_times": {"this_property": ["r²SCAN single point with electric field gradients (6 atoms, 3,630 k-points): 97 s on 4 vCPUs (Intel Xeon).", "r²SCAN single point with electric field gradients on a coarser k-mesh as a check (6 atoms, 1,800 k-points): 36 s on 4 vCPUs (Intel Xeon).", "r²SCAN single point (6 atoms, 726 k-points): 25 s on 4 vCPUs (AMD EPYC).", "Together these used 11 vCPU-minutes."]}}